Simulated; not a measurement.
{"formula": "Zr2Fe2Al", "space_group": "Immm", "property": "magnetic ground state among collinear orders", "method": {"name": "r²SCAN", "program": "dft", "known_error": "On metals of V to Ni other than oxides and halides in our tests, it told rightly whether a magnet has a net moment or is an antiferromagnet in 82 of 96, made strong magnets' net moments 14% too large on average, and gave moments to 13 of 22 that have no magnetic order. Its competing phases and elements may have used any of our builds. Put on one zero, their energies agreed within 0.13 meV per atom in nine of ten, but about one magnetic run in fifty ended in another state."}, "notes": ["The moments are spins alone, and a site's is that within a sphere whose radius is about 0.4 of its atom's shortest bond.", "r²SCAN puts the magnetic metals Cr, Fe and Co too low in energy beside many of their compounds, so one that has been made can seem unstable, most of all where that element is among its competing phases.", "Plain r²SCAN's moments in the antiferromagnetic metals that we tested were about right where the measured ones are large, but 1 to 2 μB too high where those are about 2 μB or less. Plain r²SCAN also gives moments, small or large, to many metals that have no magnetic order."], "caution": "Some of these results are doubtful; see the notes after them.", "values": {"magnetic_order": "antiferromagnetic", "kind_of_order_is_decided_in_this_method": true, "net_moment_μB_per_formula_unit": 0.0, "site_moments_μB": {"Zr": [0.45, -0.45, 0.19, -0.19], "Fe": [1.97, -1.97]}, "list_of_orders": [{"order": "the ground state's order (spins opposed in none of the Fe–Fe pairs at 2.25 Å, half at 4.06 Å and 1/4 at 4.46 Å)", "energy_meV_per_magnetic_atom": -14.1}, {"order": "spins opposed in none of the Fe–Fe pairs at 2.25 Å, none at 4.06 Å and half at 4.46 Å", "energy_meV_per_magnetic_atom": -7.0}, {"order": "spins opposed in none of the Fe–Fe pairs at 2.25 Å, half at 4.06 Å and 3/4 at 4.46 Å", "energy_meV_per_magnetic_atom": -7.0}, {"order": "spins opposed in none of the Fe–Fe pairs at 2.25 Å, none at 4.06 Å and all at 4.46 Å", "energy_meV_per_magnetic_atom": -6.5}, {"order": "parallel spins", "energy_meV_per_magnetic_atom": 0}, {"order": "spins opposed in all of the Fe–Fe pairs at 2.25 Å, none at 4.06 Å and half at 4.46 Å", "energy_meV_per_magnetic_atom": 101}]}, "structure": {"cell": {"a": 4.057, "b": 5.248, "c": 7.9}, "sites": [["Zr", "4i", 0, 0, 0.2974], ["Fe", "4g", 0, 0.2846, 0], ["Al", "2b", 0, 0.5, 0.5]], "relaxed_in": "r²SCAN", "starting_structure": "a calculated one from the Alexandria database"}, "ground_state": {"method": "r²SCAN", "program": "dft", "energy_above_hull_meV_per_atom": 148}, "notes_on_the_results": {"notes": ["By their coarse meshes of k-points, the list's energies can be several meV off.", "Spins are parallel out to 2.99 Å, and opposed in half of the Fe–Fe pairs at 4.06 Å and in 1/4 at 4.46 Å. The spins form (101) layers 3.6 Å apart, two up and two down.", "This is the lowest state found from 20 collinear starts. The list's distances and energies, per Fe, are from rougher runs with fewer k-points, on the structure relaxed from parallel spins. With the two compared states relaxed and with the full k-points, this state lies 16.3 meV per Fe below parallel spins. The list leaves out further states, from +0.6 up.", "In its magnetic order, a distortion shifts atoms by up to 0.03 Å, which is averaged out in the structure that is given."]}}